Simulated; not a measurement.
{"step": "HCOOH* → HCOO* + H*", "covered_by": "F*, 12 in the cell, or 10.7 a nm²", "face": "Mo(110)", "about": "Part of a network of reactions for the thermal atomic layer deposition of Mo on itself. The slab was cut from the crystal at rev-vdW-DF2's lattice (a = 3.149 Å), and is 6.7 Å thick, with its lowest 50% of atoms held. In rev-vdW-DF2's tests of this slab with Cl, CO and an adatom, a finer k-mesh than the energies' moved an energy of adsorption by up to 0.03 eV (1.5%), a wider cell (where the site was the same) by 0.02 eV (0.8%), and more held layers by 0.02 eV (0.9%), where the percentages are of those energies' mean size. ", "method": "Plane-wave PAW DFT in our DFT code. rev-vdW-DF2 made the structures and vibrations, from starts that learned potentials proposed, and r²SCAN+rVV10, optB88-vdW and RPBE are single points on those structures. optB88-vdW is close kin to rev-vdW-DF2, so their agreement shows little. RPBE has no dispersion, so it binds large fragments too weakly, to the slab and to each other. A star marks what is adsorbed. Energies are electronic, with no zero-point energy unless they say so. PET-MAD ran with D3 dispersion. The slab is Mo64, with its lowest 32 atoms held, in a cell of 1.12 nm² by 25 Å, with a dipole correction. Its k-mesh is 2×2 shifted for structures and 3×3 for energies, which are extrapolated from a Gaussian smearing of 0.2 eV. Each energy had a search for lower electronic states. rev-vdW-DF2's also tested for a magnet, and the other methods have spin only where it found one. In a bond or a structure the slab's atoms are marked (s) and the layer's (l), and z is from the slab's highest atom under the layer alone. Atoms count as bonded within 1.22 times the sum of their covalent radii plus 0.1 Å, and hollows of different stacking aren't told apart. Wavenumbers are with the slab held still, so by the reduced mass the stretch of a bond to one of its atoms is too low, by up to about half where that atom is much the lighter. The layer is held still too, so the stretch of a heavy atom's bond to one of its light atoms can be several times too low. The layer's copies are spectators, and whatever the equation names is added to them. Every structure has that same count, which stay whole on the slab but are arranged anew, and its energy is taken against the layer alone, as its own search arranged it, which needn't be the lowest way. What is added can squeeze the spectators into the rest of a small cell, which can cost more than on a wide face at this coverage. Only a metal atom that is added, bare or in a complex, may bond to spectators, and not if one of its ligands is their like. Any other bond to one counts as another species, and so as another step. Whether such a layer would form, or last at a process's temperature, isn't tested here. Each reactant and product is at its lowest found, in a cell of its own with the whole layer.", "the_layer_alone_in_rev-vdW-DF2": {"copies_by_their_bonds": {"F to 3 Mo": 8, "F to 2 Mo": 4}}, "search": "The learned potential PET-MAD began 18 scans and 40 guesses with the bonds half made, tried tops in 64 further arrangements of the spectators, and refined the lowest. DFT tried 2 of its lowest paths, and a lower one may exist. Moves between sites, of the spectators too, are taken to be faster than the step.", "known_errors": ["Against 15 barriers of small molecules on Ru, Rh, Ir and NiAl, derived from measurements (three are those of functionals that match molecular beams, one of them RPBE), the mean absolute error was 0.41 eV (46% of the mean size) in rev-vdW-DF2, 0.50 (55%) in r²SCAN+rVV10, 0.35 (39%) in optB88-vdW and 0.16 (18%) in RPBE. On average rev-vdW-DF2 put the 7 from the gas 0.56 eV (77%) too low, the 5 splittings on the surface 0.29 eV (31%) too low and the 3 recombinations 0.28 eV (22%) too high. In rev-vdW-DF2, 29 differences between them of over 0.2 eV (0.87 on average) were 58% off, and 86% had the right sign. So rev-vdW-DF2 missed our pass mark (0.2 eV and 25%, with differences under 50% off and 85% right in sign). RPBE met it. Trends between faces are barely tested. No measured case had a halogen, a precursor or a large ligand, or was on Mo or a silicide.", "That check is of clean faces. Among spectators only two values were checked, water's binding among O on Ru and CO's barrier to burning among O on Rh (with 0.44 of a layer, against the measured 0.5), and the mean absolute error was 0.18 eV (20% of the mean size) in rev-vdW-DF2, 0.33 (37%) in r²SCAN+rVV10, 0.18 (21%) in optB88-vdW and 0.27 (30%) in RPBE. These are too few for a pass.", "A lower arrangement may exist. A fragment that is no step's reactant has seldom had such a start.", "Of 161 random states and tops on covered faces, a search twice as long from another seed found one lower by over 0.1 eV for 29 (18%), by 1.12 eV at most, and only a higher one for 25. It found one for 1 of the 2 that had none.", "In 14 random cases with no spin in the narrower cells, VASP's r²SCAN+rVV10 gave the saddles' heights over their two ends within 0.008 eV of this program's on average (1.0% of their mean size), and 0.04 eV at worst."], "outcome": "The top is a saddle that was converged on DFT's forces, with a negative curvature along its mode. DFT relaxations from its two sides gave the structures before and after it. Those could stop at 0.05 eV/Å, so either may be a shelf and no true minimum.", "top_above_the_reactants_eV": {"covered": {"rev-vdW-DF2": 0.82, "r²SCAN+rVV10": 0.94, "optB88-vdW": 0.78, "RPBE": 0.69, "range": "0.25 eV, 31% of their mean size (0.16 eV without RPBE)"}, "clean": {"rev-vdW-DF2": 0.6, "r²SCAN+rVV10": 0.62, "optB88-vdW": 0.68, "RPBE": 0.6}}, "top_above_the_free_molecule_eV": {"covered": {"rev-vdW-DF2": -0.58, "r²SCAN+rVV10": -0.75, "optB88-vdW": -0.62, "signs": "differ, but only by RPBE's"}, "clean": {"rev-vdW-DF2": -1.09, "r²SCAN+rVV10": -1.32, "optB88-vdW": -1.04, "RPBE": -0.07}}, "top_above_the_products_eV": {"covered": {"rev-vdW-DF2": 1.85, "r²SCAN+rVV10": 2.05, "optB88-vdW": 1.78, "RPBE": 1.68, "range": "0.37 eV, 20% of their mean size (0.27 eV without RPBE)"}, "clean": {"rev-vdW-DF2": 1.74, "r²SCAN+rVV10": 1.86, "optB88-vdW": 1.79, "RPBE": 1.66}}, "reaction_energy_eV": {"covered": {"rev-vdW-DF2": -1.03, "r²SCAN+rVV10": -1.11, "optB88-vdW": -1.0, "RPBE": -0.99, "range": "0.12 eV, 12% of their mean size (0.11 eV without RPBE)", "signs": "agree"}, "clean": {"rev-vdW-DF2": -1.14, "r²SCAN+rVV10": -1.24, "optB88-vdW": -1.11, "RPBE": -1.06}}, "rise_of_the_top_from_the_clean_face_eV": {"rev-vdW-DF2": 0.51, "r²SCAN+rVV10": 0.57, "optB88-vdW": 0.42, "signs": "agree"}, "rates": {"about": "By transition-state theory, at kT/h over the highest in free energy of the top and the two sides, with no tunnelling, diffusion or count of equivalent paths. Where two fragments meet, a constant is per site, and is to be multiplied by both coverages. The adsorbate's atoms vibrate harmonically on a rigid slab, with imaginary modes and those under 50 cm⁻¹ raised to that, which understates the entropy of what is loosely bound. They leave out the layer's own vibrations and the entropy of its arrangements.", "°C": [200, 300, 400], "forward": {"rev-vdW-DF2_zero_point_change_to_the_top_eV": -0.15, "rev-vdW-DF2_prefactor_over_the_top_at_300_°C_per_s": "3.4e+13", "log10_rate_constant_per_s": {"rev-vdW-DF2": [6.3, 7.6, 8.6], "r²SCAN+rVV10": [5.0, 6.6, 7.7], "optB88-vdW": [6.7, 8.0, 8.9], "RPBE": [7.7, 8.8, 9.6], "range": [2.7, 2.2, 1.9], "range_without_RPBE": [1.7, 1.4, 1.2]}}, "backward": {"rev-vdW-DF2_zero_point_change_to_the_top_eV": -0.05, "rev-vdW-DF2_prefactor_over_the_top_at_300_°C_per_s": "1.1e+14", "log10_rate_constant_per_s": {"rev-vdW-DF2": [-5.2, -1.8, 0.6], "r²SCAN+rVV10": [-7.3, -3.5, -0.8], "optB88-vdW": [-4.5, -1.1, 1.2], "RPBE": [-3.3, -0.2, 2.0], "range": [4.0, 3.3, 2.8], "range_without_RPBE": [2.8, 2.4, 2.0]}}, "from_the_gas": {"about": "Of an ideal gas that is trapped at every collision, and then either leaves or takes this step, on 15 sites a nm². It assumes a free way to where the path begins, which may be a ready hole in the layer, so the real chance may be orders of magnitude lower.", "collisions_per_site_and_s_at_10_Pa": [12000.0, 11000.0, 10000.0], "log10_chance_per_collision_if_the_way_in_is_free": {"rev-vdW-DF2": [0.0, 0.0, 0.0], "r²SCAN+rVV10": [0.0, 0.0, 0.0], "optB88-vdW": [0.0, 0.0, 0.0], "RPBE": [-6.7, -6.2, -5.8], "range": [6.7, 6.2, 5.8], "range_without_RPBE": [0.0, 0.0, 0.0]}}}, "in_rev-vdW-DF2": {"apart": {"HCOOH*": "O to 2 Mo; C to 3 Mo; O to 1 Mo", "H*": "H to 3 Mo", "HCOO*": "O to 2 Mo (×2); C to 2 Mo"}, "along_the_path": {"before": {"eV_against_the_top_on_the_structures_mesh": -0.28, "parting_O4–H5_Å": 1.0, "bonded": "O to 2 Mo"}, "top": {"eV_against_the_top_on_the_structures_mesh": 0.0, "parting_O4–H5_Å": 1.29, "bonded": "O to 2 Mo; H to 1 Mo"}, "after": {"eV_against_the_top_on_the_structures_mesh": -0.85, "parting_O4–H5_Å": 2.84, "bonded": "O to 2 Mo; H to 3 Mo"}}, "at_the_top": {"bonds_to_the_slab_Å": {"O1–Mo(s)": [2.17, 2.3], "H5–Mo(s)": [2.15]}, "own_bonds_Å": {"O1–C2": 1.28, "C2–H3": 1.1, "C2–O4": 1.26}, "bader_charge_e": -0.38, "bader_charges_e": {"O1": -1.18, "C2": 1.55, "H3": 0.13, "O4": -1.04, "H5": 0.15}, "work_function_eV": {"the_layer_alone": 5.59, "with_it": 5.19}, "wavenumbers_cm-1": "1182i 74 113 180 261 311 333 695 766 957 1236 1279 1310 1544 3033", "to_the_nearest_spectators_Å": ["O1–F(l) 2.64", "O1–F(l) 2.74", "H5–F(l) 2.76"], "structure_Å": "O1 0.00 0.00 1.74; C2 0.48 -0.47 2.83; H3 0.37 0.13 3.75; O4 1.09 -1.57 2.88; H5 1.19 -1.95 1.66; Mo(s) -0.64 1.51 0.13; Mo(s) 0.25 -1.13 -0.09; F(l) -2.58 0.45 1.45; F(l) -1.70 -2.13 1.47; F(l) 3.94 -1.99 1.40"}}, "doubts": ["The barrier to getting through the layer from the gas has no estimate here, and may be what limits this step."], "run_times": ["a search for a fragment's layers with the learned potential PET-MAD (90 atoms): 5,253 s on 16 vCPUs (AMD EPYC).", "anneals by molecular dynamics, and relaxations with a learned potential, and not DFT (76 atoms): 202 s on one shared H100.", "relaxations with a learned potential, and not DFT (76 atoms): 2 s on one shared H100.", "rev-vdW-DF2 relaxation of a slab in our DFT code, 5 runs (76 atoms): 44 to 84 s each on 16 vCPUs (AMD EPYC).", "rev-vdW-DF2 single point on a slab in our DFT code, with a search for lower electronic states, 4 runs (76 to 81 atoms): 30 to 388 s each on 16 vCPUs (AMD EPYC).", "a search for a fragment's poses with the learned potential PET-MAD (69 atoms): 295 s on 16 vCPUs (AMD EPYC).", "a search for a step's saddles with the learned potential PET-MAD, 2 runs (69 to 81 atoms): 692 to 936 s each on 16 vCPUs (AMD EPYC).", "a search for a fragment's poses among spectators with the learned potential PET-MAD (81 atoms): 370 s on 16 vCPUs (AMD EPYC).", "rev-vdW-DF2 search for a saddle and its ends in our DFT code, with the learned potential PET-MAD choosing the steps (81 atoms): 1,574 s on 16 vCPUs (Intel Xeon).", "r²SCAN+rVV10 single point on a slab in our DFT code, with a search for lower electronic states, 2 runs (76 to 81 atoms): 131 to 249 s each on 16 vCPUs (AMD EPYC, Intel Xeon).", "optB88-vdW single point on a slab in our DFT code, with a search for lower electronic states, 2 runs (76 to 81 atoms): 52 to 91 s each on 16 vCPUs (AMD EPYC).", "RPBE single point on a slab in our DFT code, with a search for lower electronic states, 2 runs (76 to 81 atoms): 64 to 85 s each on 16 vCPUs (AMD EPYC, Intel Xeon).", "rev-vdW-DF2 force constants of an adsorbate by finite differences in our DFT code (81 atoms): 519 s on 16 vCPUs (AMD EPYC)."]}